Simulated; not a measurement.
{"formula": "La2MgIrO6", "space_group": "P2_1/c", "property": "electric field gradients and quadrupole couplings", "method": {"name": "r²SCAN", "program": "our DFT code", "known_error": "In our tests on 74 crystals, none a known magnet or with a U, 83 quadrupole couplings lay typically 10% from the measured ones, but small ones can be far off, and in four salts with nearly degenerate d orbitals Fe's Mössbauer splittings were mostly 1.6 to 3 times too large."}, "notes": ["The gradients are for atoms at rest. Vzz is the tensor's principal value of largest size. A coupling is the size of eQVzz/h, for the isotope's tabulated quadrupole moment Q (Stone, IAEA, INDC(NDS)-0833, 2021). A site's number counts its element's sites in the structure's order. The gradients are calculated with harder PAW data than usual, which can change the gradients at elements other than Ir by about a tenth.", "Spin–orbit coupling is left out, which can move the gradients at and beside Ir. In our tests it moved some heavy elements' by next to nothing, and Bi's in Bi₂Se₃ by over half.", "The gradient at Ir is less sure than the known error says. In our repeats of gradients over 0.3 × 10²¹ V/m² that passed our other checks, our DFT code's and VASP's sizes differed by over a quarter at 17 of 48 sites of Ni and 12 of 44 of Ir, against 4% of all others.", "The gradients are those of the magnetic state, whose order, uneven filling of the orbitals or slight distortion can give a site a gradient or an asymmetry that the structure's symmetry forbids. Where it makes a site's atoms differ, the largest is given. An NQR line leaves out the hyperfine field of that order, which would split it.", "The remaining notes are on the crystal's structure and ground state.", "The ground state's two gaps alone don't show whether spin–orbit coupling has inverted the bands.", "The magnetic orders were compared without spin–orbit coupling, which is strong on Ir, and can change which is lowest.", "r²SCAN can choose the wrong magnetic order, or give one to a crystal that really has none."], "caution": "Some of these results are doubtful; see the notes after them.", "values": {"sites": {"La": {"Vzz_1e21_V_per_m2": -10.4, "asymmetry": 0.59, "isotope": "139La", "quadrupole_coupling_size_MHz": 51.7, "highest_NQR_line_MHz": 10.7}, "Mg": {"Vzz_1e21_V_per_m2": 0.53, "asymmetry": 0.83, "isotope": "25Mg", "quadrupole_coupling_size_MHz": 2.55, "highest_NQR_line_MHz": 0.693}, "O1": {"Vzz_1e21_V_per_m2": 8.41, "asymmetry": 0.29, "isotope": "17O", "quadrupole_coupling_size_MHz": 5.2, "highest_NQR_line_MHz": 1.54}, "O2": {"Vzz_1e21_V_per_m2": 7.46, "asymmetry": 0.47, "isotope": "17O", "quadrupole_coupling_size_MHz": 4.62, "highest_NQR_line_MHz": 1.33}, "O3": {"Vzz_1e21_V_per_m2": 7.19, "asymmetry": 0.45, "isotope": "17O", "quadrupole_coupling_size_MHz": 4.45, "highest_NQR_line_MHz": 1.29}}}, "structure": {"cell": {"a": 5.6, "b": 5.651, "c": 9.613, "beta": 125.2}, "sites": [["La", "4e", 0.2382, 0.0419, 0.7488], ["Mg", "2a", 0, 0, 0], ["Ir", "2d", 0.5, 0, 0.5], ["O", "4e", 0.1624, 0.2111, 0.4536], ["O", "4e", 0.252, 0.7163, 0.4575], ["O", "4e", 0.3342, 0.0167, 0.253]], "relaxed_in": "r²SCAN", "starting_structure": "a calculated one from the Materials Project"}, "ground_state": {"method": "r²SCAN", "program": "our DFT code", "energy_above_hull_meV_per_atom": 0, "magnetic_order": "ferromagnetic"}, "notes_on_the_results": {"notes": ["By Löwdin's projections, Ir's d orbitals hold 7.03 electrons, and dxy + dx²−y² − (dxz + dyz)/2 − dz² is −0.51, with z along the axis of Vzz. These counts move charge from anions to cations, so they compare only between sites with like neighbours, and to about 0.03 electron. A positive imbalance makes Vzz more positive, but uneven p orbitals, which aren't counted, often outweigh it.", "Where the asymmetry is near 1, Vzz's sign and axis say little.", "The remaining notes are on the crystal's structure and ground state.", "Without a U, the gap in r²SCAN of a compound with moments on an open d shell can be several times too narrow."]}, "run_times": {"this_property": ["Our DFT code, r²SCAN single point with electric field gradients (20 atoms, 160 k-points, spin-polarised, 800 eV cutoff): 63 s on 16 vCPUs (AMD EPYC).", "Our DFT code, r²SCAN single point (20 atoms, 160 k-points, spin-polarised): 41 s on 16 vCPUs (Intel Xeon).", "Together these used 28 vCPU-minutes."]}}